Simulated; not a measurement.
{"formula": "BaAl4Te7", "space_group": "Pmn2_1", "property": "Bader charges", "method": {"name": "r²SCAN+rVV10, with Bader's analysis of the density", "program": "our DFT code", "known_error": "In our tests on over 100 crystals, our DFT code's and VASP's mean charges of an element differed by 0.01 e in the median, and by about 0.3 e at most, in perchlorates, where our DFT code's match a calculation with all the electrons."}, "notes": ["Sites are numbered by element in the order of the structure's list, and are given only where an element's atoms differ by 0.05 e or more.", "A Bader charge is not an oxidation state: in a salt it's usually smaller, and in an alloy it also counts how the atoms share the space.", "Our own script averages the atoms' charges, and gives any maximum of the density on a bond between two like atoms of a non-metal or metalloid to those atoms.", "The values leave out spin–orbit coupling.", "The remaining notes are on the crystal's structure and ground state.", "The gap in r²SCAN+rVV10 is typically 20 to 30% too narrow, by our tests.", "With spin–orbit coupling a gap in r²SCAN+rVV10 is usually too narrow, so it needn't be nearer the real one than the gap without."], "caution": "The crystal's structure or ground state is in some doubt; see the notes after the results.", "structure": {"cell": {"a": 16.753, "b": 7.065, "c": 6.76}, "sites": [["Ba", "2a", 0, 0.1359, 0], ["Al", "4b", 0.121, 0.6649, 0.329], ["Al", "4b", 0.2488, 0.1792, 0.3446], ["Te", "2a", 0, 0.8594, 0.4619], ["Te", "4b", 0.1124, 0.3164, 0.4495], ["Te", "4b", 0.1131, 0.6888, 0.9452], ["Te", "4b", 0.2417, 0.1822, 0.9497]], "relaxed_in": "r²SCAN+rVV10", "starting_structure": "a calculated one from the Alexandria database"}, "values": {"mean_charges_e": {"Ba": 1.51, "Al": 1.99, "Te": -1.35}, "charges_of_unlike_sites_e": {"Te1": -1.33, "Te2": -1.34, "Te3": -1.34, "Te4": -1.39}, "mean_basin_volumes_Å3": {"Ba": 33.1, "Al": 8.3, "Te": 47.7}}, "ground_state": {"method": "r²SCAN+rVV10", "program": "our DFT code", "energy_above_hull_meV_per_atom": 33, "magnetic_order": "none"}, "notes_on_the_results": {"notes": ["The remaining notes are on the crystal's structure and ground state.", "The ground state's band edges weren't searched for again with spin–orbit coupling, so its gap with that may be too wide."]}, "run_times": {"this_property": ["Our DFT code, r²SCAN+rVV10 single point with Bader charges (24 atoms, 60 k-points): 26 s on 16 vCPUs (AMD EPYC)."]}}